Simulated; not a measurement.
{"formula": "NbW2Mo8", "space_group": "C2/m", "property": "optical response and colour of a metal", "method": {"name": "r²SCAN", "program": "dft", "known_error": "In our tests on 21 metals, its reflectance near 633 nm missed the measured one by 4 percentage points in the median, but by 19 to 28 in copper, TiN and AuAl₂, and in an earlier test by 38 in VN."}, "notes": ["The spectrum is that of independent particles, without local fields or spin–orbit coupling. The free electrons' damping isn't calculated, but taken as 0.1 eV. The transitions between bands are smeared by 0.1 eV, and their lifetimes, which would smooth peaks and dips, are left out.", "A reflectance is a flat surface's at normal incidence, and the colour is that of its mirror reflection in daylight. They and ε are means over polarisations. The film is free-standing and has that mean ε, and the sunlight is AM1.5G. The sphere is far smaller than the wavelength, and a value for a range is a mean over photon energy.", "The lowest plasmon is taken as the first energy at which ε₁ rises through zero with an ε₂ under 2, or under 5 if that zero is sharp. The strongest peak of energy loss can lie far higher. Over 8 eV ε₁ often grazes zero, so the plasmon can be many eV wide, and another zero could have counted. Its energy hasn't been tested against measurement."], "values": {"unscreened_plasma_energy_of_free_electrons_eV": 7.17, "least_unscreened_plasma_energy_over_polarisations_eV": 6.89, "polarisation_of_plasmon_and_onset": "none, as they are those of the mean ε", "lowest_plasmon_eV": 10.98, "interband_onset_eV": null, "reflectance_percent": {"450 nm": 59, "550 nm": 58, "633 nm": 61, "650 nm": 61}, "permittivity_at_633_nm": {"ε1": -0.48, "ε2": 31}, "interband_ε2": {"0.5 eV": 38, "0.75 eV": 22, "1 eV": 24, "1.25 eV": 25, "1.5 eV": 29, "2 eV": 29, "3 eV": 23, "5 eV": 24}, "plasmonic_quality_−ε1/ε2_at_633_nm": 0.02, "colour_CIELAB": {"L*": 81, "a*": 2, "b*": -1, "C*": 2}, "sunlight_absorbed_by_an_opaque_piece_percent": 34, "daylight_through_a_10_nm_film_percent": 15, "width_of_hyperbolic_range_eV": 0.0, "absorption_of_a_small_sphere_in_water_um2_per_um3": {"400 to 700 nm": 9.5, "700 to 1350 nm": 4.3}, "mean_interband_ε2_from_800_to_2500_nm": 25}, "structure": {"cell": {"a": 13.054, "b": 4.479, "c": 6.897, "beta": 120.03}, "sites": [["Nb", "2a", 0, 0, 0], ["W", "4i", 0.2722, 0, 0.364], ["Mo", "4i", 0.091, 0, 0.4557], ["Mo", "4i", 0.1829, 0, 0.9075], ["Mo", "4i", 0.3621, 0, 0.8171], ["Mo", "4i", 0.4549, 0, 0.2743]], "relaxed_in": "r²SCAN", "starting_structure": "a calculated one from the Alexandria database"}, "ground_state": {"method": "r²SCAN", "program": "dft", "energy_above_hull_meV_per_atom": 4, "magnetic_order": "none"}, "notes_on_the_results": {"notes": ["The free electrons' plasma energy is 7.17 eV (7.3 along b, 7.3 at 40° from c and 6.9 at 10° from a). The mean ε₁ first rises through zero at 1.55 eV, but with an ε₂ of 32 that is too damped to count as a plasmon. The lowest zero that is sharp, or has little loss, is the plasmon at 10.98 eV.", "Up to 8 eV, the mean ε₂ of the transitions between bands has local peaks of 31 at 1.8 eV and 26 at 4.7 eV. It is already over 1 at 0.3 eV, the lowest energy that is looked at, so no onset is given. A clear window, in which it stays under 1 just above the plasmon, is looked for only where the plasmon lies under 5 eV.", "The absorption of a small sphere of it in water has no strong, clear peak between 0.5 and 5 eV, but rises to 20 μm² per μm³ by 5 eV. The sphere's plasmon needs ε₁ near −3.5 and a small ε₂.", "From 1.80 eV to 1.96 eV, ε₁ is negative for one polarisation and positive for another, and that is the widest of several such stretches. But to count as hyperbolic it has to be larger in size than ε₂ in both, and no such range is 0.05 eV wide. Within that stretch it comes nearest at 1.87 eV, where ε is −0.56 + 32i along b and 0.56 + 32i at 54° from a."]}, "run_times": {"this_property": ["r²SCAN single point with independent-particle optics (11 atoms, 384 k-points, 186 bands, k·p interpolation between the k-points): 2.0 min on 16 vCPUs (AMD EPYC)."]}}